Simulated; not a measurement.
{"series": "β-Hydride elimination from NEt2 in Ga(NEt2)Z2, in the gas", "what_changes": "the ligand Z, which stays", "about": "These values are gathered from the members' own records, and the series may have further members that aren't given here. A pair of members is compared in the methods that have both. The methods disagree on it if two put it in opposite orders, each by more than any stated margin, and it's otherwise too close to tell if one is within that margin. Signs are counted likewise. A percentage is null where the mean size is within the margin. Agreement between methods doesn't show that they're right.", "quantities": [{"quantity": "the reaction's enthalpy at 298 K, in kJ/mol", "methods_and_checks": ["Single points, in Gaussian bases, on PBE0-D3(BJ) structures, with shared vibrational and spin–orbit terms. CCSD(T) is in a triple-zeta basis, with MP2's correction to quadruple zeta. A member may never have been made. The check that follows covers only the members that are marked as within it. On 16 measured enthalpies of reductive elimination (of H2, CH4, SiH4 or a halogen, mostly from groups 13 and 14), ωB97M-V is off by a mean of 11 kJ/mol (3.7%), and passes the marks that were set beforehand."], "members": [{"member": "GaH2(NEt2) (Z = H)", "ωB97M-V": 120.6, "PBE0-D3(BJ)": 130.3, "r²SCAN-D4": 126.2, "ωB97M(2)": 127.2, "CCSD(T)": 128.9}, {"member": "GaMe2(NEt2) (Z = Me)", "ωB97M-V": 119.8, "PBE0-D3(BJ)": 127.4, "r²SCAN-D4": 122.0, "ωB97M(2)": 125.0, "CCSD(T)": 127.2}, {"member": "GaCl2(NEt2) (Z = Cl)", "ωB97M-V": 107.8, "PBE0-D3(BJ)": 116.8, "r²SCAN-D4": 109.5, "ωB97M(2)": 114.4, "CCSD(T)": 115.9}, {"member": "Ga(NEt2)3 (Z = NEt2, diethylamido)", "ωB97M-V": 92.3, "PBE0-D3(BJ)": 97.5, "r²SCAN-D4": 89.9, "ωB97M(2)": 91.6, "CCSD(T)": 92.0}], "agreement": {"margin": 4.0, "all methods": {"on_each_member's_sign": {"agree": 4, "disagree": 0}, "on_each_pair's_order": {"agree": 5, "disagree": 0, "too_close_to_tell": 1}}, "PBE0-D3(BJ) against ωB97M-V": {"on_each_member's_sign": {"agree": 4, "disagree": 0}, "on_each_pair's_order": {"agree": 5, "disagree": 0, "too_close_to_tell": 1}, "mean_difference": 7.88, "mean_absolute_difference_as_percent_of_the_mean_size": 7.2, "mean_absolute_difference_in_changes_between_members_as_percent_of_their_mean_size": 15.4}, "r²SCAN-D4 against ωB97M-V": {"on_each_member's_sign": {"agree": 4, "disagree": 0}, "on_each_pair's_order": {"agree": 5, "disagree": 0, "too_close_to_tell": 1}, "mean_difference": 1.78, "mean_absolute_difference_as_percent_of_the_mean_size": 2.7, "mean_absolute_difference_in_changes_between_members_as_percent_of_their_mean_size": 25.3}, "ωB97M(2) against ωB97M-V": {"on_each_member's_sign": {"agree": 4, "disagree": 0}, "on_each_pair's_order": {"agree": 5, "disagree": 0, "too_close_to_tell": 1}, "mean_difference": 4.43, "mean_absolute_difference_as_percent_of_the_mean_size": 4.3, "mean_absolute_difference_in_changes_between_members_as_percent_of_their_mean_size": 24.0}, "CCSD(T) against ωB97M-V": {"on_each_member's_sign": {"agree": 4, "disagree": 0}, "on_each_pair's_order": {"agree": 5, "disagree": 0, "too_close_to_tell": 1}, "mean_difference": 5.88, "mean_absolute_difference_as_percent_of_the_mean_size": 5.5, "mean_absolute_difference_in_changes_between_members_as_percent_of_their_mean_size": 27.3}}}, {"quantity": "the saddle point's enthalpy over the separate reactants at 298 K, in kJ/mol", "methods_and_checks": ["Single points, in Gaussian bases, on PBE0-D3(BJ) structures, with shared vibrational and spin–orbit terms. CCSD(T) is in a triple-zeta basis, with MP2's correction to quadruple zeta. A member may never have been made. The check that follows covers only the members that are marked as within it. A check on 9 measured activation energies (of β-hydride elimination from alkyls of B, Al and Ga, and of the decay of SiH4, Si2H6 and GeH4) missed its marks, as only 5 gave a saddle in PBE0. With ωB97M-V added for such saddles, 9 of the same cases give one, and ωB97M-V is off by a mean of 10 kJ/mol (6.3%), and most on Si2H6, whose saddle lies under its products. Its changes between like molecules are 83% off, and too few are clear for a verdict."], "members": [{"member": "GaH2(NEt2) (Z = H)", "ωB97M-V": 138.1, "PBE0-D3(BJ)": 134.6, "r²SCAN-D4": 122.2, "ωB97M(2)": 141.6, "CCSD(T)": 141.2}, {"member": "GaMe2(NEt2) (Z = Me)", "ωB97M-V": 147.6, "PBE0-D3(BJ)": 142.5, "r²SCAN-D4": 129.9, "ωB97M(2)": 150.2, "CCSD(T)": 149.7}, {"member": "GaCl2(NEt2) (Z = Cl)", "ωB97M-V": 158.9, "PBE0-D3(BJ)": 155.7, "r²SCAN-D4": 144.6, "ωB97M(2)": 161.7, "CCSD(T)": 161.3}, {"member": "Ga(NEt2)3 (Z = NEt2, diethylamido)", "ωB97M-V": 164.0, "PBE0-D3(BJ)": 160.0, "r²SCAN-D4": 147.7, "ωB97M(2)": 167.5, "CCSD(T)": 167.4}], "agreement": {"margin": 4.0, "all methods": {"on_each_member's_sign": {"agree": 4, "disagree": 0}, "on_each_pair's_order": {"agree": 5, "disagree": 0, "too_close_to_tell": 1}}, "PBE0-D3(BJ) against ωB97M-V": {"on_each_member's_sign": {"agree": 4, "disagree": 0}, "on_each_pair's_order": {"agree": 6, "disagree": 0}, "mean_difference": -3.95, "mean_absolute_difference_as_percent_of_the_mean_size": 2.6, "mean_absolute_difference_in_changes_between_members_as_percent_of_their_mean_size": 7.0}, "r²SCAN-D4 against ωB97M-V": {"on_each_member's_sign": {"agree": 4, "disagree": 0}, "on_each_pair's_order": {"agree": 5, "disagree": 0, "too_close_to_tell": 1}, "mean_difference": -16.1, "mean_absolute_difference_as_percent_of_the_mean_size": 10.5, "mean_absolute_difference_in_changes_between_members_as_percent_of_their_mean_size": 11.9}, "ωB97M(2) against ωB97M-V": {"on_each_member's_sign": {"agree": 4, "disagree": 0}, "on_each_pair's_order": {"agree": 6, "disagree": 0}, "mean_difference": 3.1, "mean_absolute_difference_as_percent_of_the_mean_size": 2.0, "mean_absolute_difference_in_changes_between_members_as_percent_of_their_mean_size": 3.8}, "CCSD(T) against ωB97M-V": {"on_each_member's_sign": {"agree": 4, "disagree": 0}, "on_each_pair's_order": {"agree": 6, "disagree": 0}, "mean_difference": 2.75, "mean_absolute_difference_as_percent_of_the_mean_size": 1.8, "mean_absolute_difference_in_changes_between_members_as_percent_of_their_mean_size": 5.2}}}]}